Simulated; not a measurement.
{"formula": "MgTe", "space_group": "P4_2/mnm", "property": "phonon spectrum", "method": {"name": "harmonic phonons by finite displacements in r²SCAN+rVV10", "program": "Our DFT code for the forces and phonopy 4.13 for the interpolation, with our own scripts for the force constants and sums", "known_error": "In our tests of r²SCAN on insulators without moments, the highest optical frequency at Γ, without any longitudinal shift, was typically 1.3% from the measured one (91 crystals) and the entropy at 298 K 1.2% (62), with nine in ten within about 6 and 4%, but one soft polar mode was 30% too low."}, "notes": ["The force constants are from frozen waves at 7 distinct wavevectors, on a superlattice that is at least 18 Å across.", "The LO–TO splitting is from Born charges and ε∞ found by perturbation theory in our DFT code with r²SCAN.", "The optical frequencies at Γ are without the shift of the longitudinal modes.", "The sums over the modes are given whether or not the crystal survives to each temperature, and leave out anharmonicity and thermal expansion.", "An instability between the calculated wavevectors could be missed, as could a weak one to a uniform strain.", "The Debye temperature is that of a Debye spectrum with the same mean frequency, and can lie far from the usual one, which rests on the sound waves.", "The dispersion's lines are in the reciprocal axes of the conventional cell, and run from Γ up to the wave that doubles the primitive cell. A point with * is interpolated, which is least sure for the lowest branches, and can make a real mode imaginary. At ζ = 0 the longitudinal modes have their shift for that direction.", "The values leave out spin–orbit coupling.", "The remaining notes are on the crystal's structure and ground state.", "The gap in r²SCAN+rVV10 is typically 20 to 30% too narrow, by our tests.", "With spin–orbit coupling a gap in r²SCAN+rVV10 is usually too narrow, so it needn't be nearer the real one than the gap without."], "caution": "Some of these results are doubtful; see the notes after them.", "structure": {"cell": {"a": 7.739, "c": 4.643}, "sites": [["Mg", "4f", 0.1694, 0.1694, 0], ["Te", "4g", 0.1925, 0.8075, 0]], "relaxed_in": "r²SCAN+rVV10", "starting_structure": "a calculated one from the Alexandria database"}, "values": {"has_imaginary_modes": null, "highest_frequency_cm-1": 308, "optical_frequencies_at_gamma_cm-1": [8, 38, 38, 60, 67, 78, 95, 95, 138, 197, 198, 229, 229, 246, 252, 252, 260, 261, 261, 261, 279], "highest_longitudinal_frequency_at_gamma_cm-1": 308, "frequencies_at_zone_boundary_cm-1": {"X": [30, 30, 33, 33, 53, 53, 58, 58, 67, 67, 120, 120, 197, 197, 234, 234, 248, 248, 256, 256, 272, 272, 284, 284], "A": [31, 31, 45, 45, 46, 46, 63, 63, 116, 116, 128, 128, 201, 201, 230, 230, 236, 236, 250, 250, 280, 280, 290, 290], "R": [34, 34, 48, 48, 61, 61, 75, 75, 114, 114, 118, 118, 200, 200, 229, 229, 237, 237, 250, 250, 269, 269, 286, 286], "M": [40, 40, 44, 44, 48, 48, 50, 50, 86, 86, 108, 108, 197, 197, 228, 228, 250, 250, 252, 252, 272, 272, 297, 297], "Z": [49, 49, 56, 56, 64, 64, 85, 85, 109, 109, 112, 112, 198, 198, 225, 225, 237, 237, 250, 250, 259, 259, 283, 283]}, "dispersion_cm-1": {"(ζ, 0, 0)": {"ζ = 0": [0, 0, 0, 8, 38, 38, 60, 67, 78, 95, 96, 138, 197, 198, 229, 246, 252, 252, 254, 260, 261, 261, 279, 288], "ζ = 1/8*": [9, 9, 15, 19, 38, 40, 60, 66, 75, 93, 99, 136, 197, 199, 229, 246, 250, 251, 252, 262, 263, 264, 280, 287], "ζ = 1/4*": [17, 18, 26, 36, 36, 44, 59, 63, 68, 87, 106, 132, 196, 199, 230, 243, 246, 249, 253, 261, 267, 268, 281, 286], "ζ = 3/8*": [25, 27, 33, 34, 49, 52, 57, 59, 62, 78, 113, 127, 196, 199, 231, 238, 247, 248, 254, 259, 271, 271, 282, 285], "ζ = 1/2": [30, 30, 33, 33, 53, 53, 58, 58, 67, 67, 120, 120, 197, 197, 234, 234, 248, 248, 256, 256, 272, 272, 284, 284]}, "(ζ, ζ, 0)": {"ζ = 0": [0, 0, 0, 8, 38, 38, 60, 67, 78, 95, 96, 138, 197, 198, 229, 246, 252, 252, 254, 260, 261, 261, 279, 288], "ζ = 1/8*": [10, 12, 19, 26, 38, 40, 60, 64, 72, 94, 99, 135, 196, 198, 229, 246, 248, 251, 251, 262, 264, 266, 280, 288], "ζ = 1/4*": [22, 25, 34, 40, 45, 51, 58, 59, 59, 92, 104, 127, 195, 198, 229, 240, 247, 250, 251, 260, 268, 271, 285, 291], "ζ = 3/8*": [34, 36, 43, 45, 46, 48, 53, 54, 74, 88, 107, 116, 196, 198, 228, 232, 249, 250, 251, 256, 271, 272, 293, 295], "ζ = 1/2": [40, 40, 44, 44, 48, 48, 50, 50, 86, 86, 108, 108, 197, 197, 228, 228, 250, 250, 252, 252, 272, 272, 297, 297]}, "(0, 0, ζ)": {"ζ = 0": [0, 0, 0, 8, 38, 38, 60, 67, 78, 95, 95, 138, 197, 198, 229, 229, 246, 252, 252, 260, 261, 261, 279, 308], "ζ = 1/8*": [16, 16, 16, 37, 49, 49, 67, 67, 78, 94, 94, 136, 198, 198, 229, 229, 246, 247, 247, 258, 262, 262, 277, 307], "ζ = 1/4*": [29, 31, 31, 62, 62, 67, 69, 77, 80, 97, 97, 130, 197, 199, 230, 230, 238, 238, 247, 254, 263, 263, 273, 301], "ζ = 3/8*": [44, 44, 44, 64, 65, 65, 83, 83, 94, 105, 105, 123, 197, 200, 226, 226, 236, 236, 248, 252, 261, 261, 276, 293], "ζ = 1/2": [49, 49, 56, 56, 64, 64, 85, 85, 109, 109, 112, 112, 198, 198, 225, 225, 237, 237, 250, 250, 259, 259, 283, 283]}}, "density_of_states": {"bin_width_cm-1": 20, "percent_of_modes": [1, 9, 15, 10, 4, 7, 4, 0, 0, 8, 1, 12, 13, 9, 7, 0]}, "mean_frequency_cm-1": 158, "mean_frequency_by_element_cm-1": {"Mg": 224, "Te": 91}, "debye_temperature_of_the_mean_frequency_K": 302, "widest_gap_cm-1": 57, "branch_groups": [{"branches": 12, "range_cm-1": [0, 138], "kinetic_energy_percent": {"Te": 88, "Mg": 12}}, {"branches": 2, "range_cm-1": [195, 201], "kinetic_energy_percent": {"Mg": 86, "Te": 14}}, {"branches": 10, "range_cm-1": [225, 308], "kinetic_energy_percent": {"Mg": 88, "Te": 12}}], "zero_point_energy_meV_per_atom": 29.3, "vibrational_free_energy_meV_per_atom": {"50 K": 28, "100 K": 22, "200 K": -3, "298 K": -38, "600 K": -188, "1000 K": -447}, "vibrational_entropy_J_per_K_mol_atoms": {"50 K": 7.5, "100 K": 16.3, "200 K": 29.7, "298 K": 38.8, "600 K": 55.6, "1000 K": 68.3}, "isochoric_heat_capacity_J_per_K_mol_atoms": {"50 K": 9.6, "100 K": 16.2, "200 K": 21.8, "298 K": 23.4, "600 K": 24.5, "1000 K": 24.8}, "isochoric_specific_heat_at_298_K_J_per_g_K": 0.308, "mean_on_site_force_constant_N_per_m": {"Mg": 79, "Te": 92}, "rms_displacement_along_one_axis_at_298_K_Å": null, "rms_displacement_along_one_axis_at_0_K_Å": null, "rms_displacement_by_axis_at_298_K_Å": null}, "measured": ["Measured on MgTe (hexagonal, P63mc): standard entropy 74.5 J/(mol K), or 37.2 J/(K·mol of atoms) (298 K).", "Measured on MgTe (phase not stated): standard entropy 74.5 J/(mol K) (298 K).", "Measured on MgTe (phase not stated): zone-centre LO phonon 292 cm⁻¹ (300 K, Raman spectroscopy)."], "ground_state": {"method": "r²SCAN+rVV10", "program": "our DFT code", "energy_above_hull_meV_per_atom": 38, "magnetic_order": "none"}, "repeats": [{"of": "harmonic phonons", "report": ["Where the record gives no value, any figure that this repeat has for it isn't a value either.", "VASP repeated the harmonic phonons with r²SCAN+rVV10, on our DFT code's structure, at all its wavevectors. The Born charges and ε∞ are our DFT code's.", "Stability of the harmonic phonons in r²SCAN+rVV10: no mode is imaginary at the wavevectors that were calculated, and the interpolation finds none between them, though it can miss a weak instability to a uniform strain.", "At Γ the optical modes are at 9, 38 (×2), 61, 67, 78, 95 (×2), 138, 197, 198, 229 (×2), 246, 252 (×2), 260, 262 (×2), 262 and 280 cm⁻¹. That is without the field of a longitudinal wave, with which the highest is 309 cm⁻¹. No mode elsewhere is higher.", "On the zone's boundary, where a wave doubles the cell, the lowest mode at each point is 31 cm⁻¹ at X, 31 cm⁻¹ at A, 35 cm⁻¹ at R, 40 cm⁻¹ at M and 49 cm⁻¹ at Z. The softest has 84% of its kinetic energy on Te and 16% on Mg, and moves the atoms mostly along c.", "Branches, with each element's share of their kinetic energy: 12 from 0 to 138 cm⁻¹ (88% Te, 12% Mg); 2 from 196 to 202 cm⁻¹ (86% Mg, 14% Te); 10 from 226 to 309 cm⁻¹ (88% Mg, 12% Te). The widest gap between them spans 58 cm⁻¹. The lowest gap runs from 138 to 196 cm⁻¹, and the frequency of its upper edge is 1.42 times that of its lower edge.", "The mean frequency is 158 cm⁻¹. By element it is 225 for Mg and 91 for Te. At 298 K the root-mean-square displacement along one axis, averaged over all directions, is 0.155 Å for Mg and 0.147 Å for Te. No displacement here counts as a value, and each may be far off, since they rest on a mode that is too near zero beside the calculation's noise.", "The zero-point energy is 29.4 meV per atom, and the vibrational free energy, with it, is −38 meV per atom at 298 K, −188 at 600 K and −446 at 1000 K. At 298 K the entropy is 38.7 and the heat capacity at constant volume 23.4 J/(K·mol of atoms), which is 94% of 3R. These leave out anharmonicity and thermal expansion.", "For this check both codes moved the atoms by about 0.025 Å, and not the first run's 0.003, so our test by energy that the electrons kept their state is looser. VASP's energy at rest isn't tested, since the codes' energies can't be compared.", "VASP repeated the forces on our DFT code's structure."], "run_times": {"this_calculation": ["Our DFT code, r²SCAN+rVV10 single point, 4 runs (8 atoms, 64 k-points): 14 to 15 s each on 4 vCPUs (AMD EPYC), summing to 58 s.", "Our DFT code, r²SCAN+rVV10 single point, 20 runs: from 9 s (16 atoms, 32 k-points) to 29 s (32 atoms, 16 k-points) on 16 vCPUs (AMD EPYC), summing to 5.3 min.", "phonopy, phonon spectrum and thermal properties from given force constants (8 atoms): 2 s on 4 vCPUs (AMD EPYC)."]}}], "notes_on_the_results": {"notes": ["The zone's boundary is listed only where a wave doubles the cell. The softest mode there has 84% of its kinetic energy on Te and 16% on Mg, and moves the atoms mostly along c.", "A mode at Γ or on the zone's boundary is too soft, beside the calculation's noise, to be sure of its frequency or that it's real, so the displacements are unsettled and may be far off, and the sums at 50 to 200 K are less sure than the rest.", "The remaining notes are on the crystal's structure and ground state.", "The crystal lies 38 meV per atom above another structure of this formula, a measured one (COD 1538744) in space group P6_3mc."]}, "run_times": {"this_property": ["Our DFT code, r²SCAN+rVV10 single point, 5 runs (8 atoms, 64 k-points): 8 to 16 s each on 4 vCPUs (AMD EPYC), summing to 71 s.", "Our DFT code, r²SCAN+rVV10 single point, 20 runs: from 11 s (16 atoms, 32 k-points) to 31 s (32 atoms, 16 k-points) on 16 vCPUs (AMD EPYC), summing to 5.9 min.", "Our DFT code, r²SCAN DFPT permittivity and Born charges with their ground state (8 atoms, 45 k-points, further k-points of its own for the field's response): 37 s on 4 vCPUs (AMD EPYC).", "phonopy, phonon spectrum and thermal properties from given force constants (8 atoms): 2 s on 4 vCPUs (AMD EPYC).", "phonopy, phonon density of states from given force constants (8 atoms): 2 s on 4 vCPUs (AMD EPYC).", "phonopy, phonon dispersion from given force constants (8 atoms): 2 s on 4 vCPUs (AMD EPYC).", "Together these used 1.7 vCPU-hours."]}}